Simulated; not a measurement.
{"series": "Capture at the levels of S_N–Ti_Al in wurtzite AlN", "what_changes": "the charge", "about": "These values are gathered from the members' own records, and the series may have further members that aren't given here. A pair of members is compared in the methods that have both. The methods disagree on it if two put it in opposite orders, each by more than any stated margin, and it's otherwise too close to tell if one is within that margin. Signs are counted likewise. A percentage is null where the mean size is within the margin. Agreement between methods doesn't show that they're right.", "quantities": [{"quantity": "the level above the valence band, in eV", "methods_and_checks": ["DFT, in supercells of 120 to 224 sites, with the screened hybrid HSE06, r²SCAN with 1/ε∞ of exact exchange (DD-r²SCAN), the middle-range hybrid HISS and plain r²SCAN. Each has its own band edges and its own curves, along the line between the two charges' minima. A small v is a vacancy. HSE06's levels passed their lab check, missing 55 measured ones, mostly in Si, Ge and GaN, by 0.13 eV on average (10% of the gap), while HISS's and r²SCAN's failed it. HSE06's differences within a host missed by 0.14 eV, nearly their own mean size, its only three in oxides were about 0.4 eV too shallow, and no gate oxide or silicon nitride was checked."], "members": [{"member": "(+2/+1)", "note": "Its own record has further notes.", "HSE06": 2.57, "DD-r²SCAN": 2.94, "HISS": 2.72, "r²SCAN": 2.22}, {"member": "(+1/0)", "HSE06": 4.01, "DD-r²SCAN": 4.47, "HISS": 4.43, "r²SCAN": 3.47}], "agreement": {"margin": 0.03, "all methods": {"on_each_member's_sign": {"disagree": 0}, "on_each_pair's_order": {"disagree": 0}}, "DD-r²SCAN against HSE06": {"on_each_member's_sign": {"disagree": 0}, "on_each_pair's_order": {"disagree": 0}, "mean_difference": 0.415, "mean_absolute_difference_as_percent_of_the_mean_size": 12.6, "mean_absolute_difference_in_changes_between_members_as_percent_of_their_mean_size": 6.2}, "HISS against HSE06": {"on_each_member's_sign": {"disagree": 0}, "on_each_pair's_order": {"disagree": 0}, "mean_difference": 0.285, "mean_absolute_difference_as_percent_of_the_mean_size": 8.7, "mean_absolute_difference_in_changes_between_members_as_percent_of_their_mean_size": 18.7}, "r²SCAN against HSE06": {"on_each_member's_sign": {"disagree": 0}, "on_each_pair's_order": {"disagree": 0}, "mean_difference": -0.445, "mean_absolute_difference_as_percent_of_the_mean_size": 13.5, "mean_absolute_difference_in_changes_between_members_as_percent_of_their_mean_size": 13.2}}}, {"quantity": "the mean of the two charges' relaxation energies, in eV", "methods_and_checks": ["DFT, in supercells of 120 to 224 sites, with the screened hybrid HSE06, r²SCAN with 1/ε∞ of exact exchange (DD-r²SCAN), the middle-range hybrid HISS and plain r²SCAN. Each has its own band edges and its own curves, along the line between the two charges' minima. A small v is a vacancy. These missed their lab check: 20 in HSE06, mostly in GaN, were too large by 0.17 eV on average (53% of their mean), as an offset and not a factor, though changes within a host were good to 28%."], "members": [{"member": "(+2/+1)", "note": "Its own record has further notes.", "HSE06": 0.73, "DD-r²SCAN": 0.77, "HISS": 0.81, "r²SCAN": 0.67}, {"member": "(+1/0)", "HSE06": 0.64, "DD-r²SCAN": 0.69, "HISS": 0.72, "r²SCAN": 0.6}], "agreement": {"margin": 0.03, "all methods": {"on_each_member's_sign": {"disagree": 0}, "on_each_pair's_order": {"disagree": 0}}, "DD-r²SCAN against HSE06": {"on_each_member's_sign": {"disagree": 0}, "on_each_pair's_order": {"disagree": 0}, "mean_difference": 0.045, "mean_absolute_difference_as_percent_of_the_mean_size": 6.6, "mean_absolute_difference_in_changes_between_members_as_percent_of_their_mean_size": 11.1}, "HISS against HSE06": {"on_each_member's_sign": {"disagree": 0}, "on_each_pair's_order": {"disagree": 0}, "mean_difference": 0.08, "mean_absolute_difference_as_percent_of_the_mean_size": 11.7, "mean_absolute_difference_in_changes_between_members_as_percent_of_their_mean_size": 0.0}, "r²SCAN against HSE06": {"on_each_member's_sign": {"disagree": 0}, "on_each_pair's_order": {"disagree": 0}, "mean_difference": -0.05, "mean_absolute_difference_as_percent_of_the_mean_size": 7.3, "mean_absolute_difference_in_changes_between_members_as_percent_of_their_mean_size": 22.2}}}, {"quantity": "the classical barrier to capturing an electron, in eV, where the level is in the gap and the curves give one under 2.5", "methods_and_checks": ["DFT, in supercells of 120 to 224 sites, with the screened hybrid HSE06, r²SCAN with 1/ε∞ of exact exchange (DD-r²SCAN), the middle-range hybrid HISS and plain r²SCAN. Each has its own band edges and its own curves, along the line between the two charges' minima. A small v is a vacancy. These missed their lab check: half of 16 in HSE06 were 0.12 to 2.3 eV where the measured activation energy is under 0.09, so a high one doesn't show that the real capture is slow."], "members": [{"member": "(+2/+1)", "note": "Its own record has further notes. HSE06's and r²SCAN's rest on an extended curve."}, {"member": "(+1/0)"}]}]}